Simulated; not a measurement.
{"formula": "Fe2Co5Ni", "space_group": "I4/mmm", "property": "magnetic ground state among collinear orders", "method": {"name": "r²SCAN", "program": "dft", "known_error": "On metals of V to Ni other than oxides and halides in our tests, it told rightly whether a magnet has a net moment or is an antiferromagnet in 82 of 96, made strong magnets' net moments 14% too large on average, and gave moments to 13 of 22 that have no magnetic order. Its competing phases and elements may have used any of our builds. Put on one zero, their energies agreed within 0.13 meV per atom in nine of ten, but about one magnetic run in fifty ended in another state."}, "notes": ["The moments are spins alone, and a site's is that within a sphere whose radius is about 0.4 of its atom's shortest bond.", "A label such as Co1 counts that element's sites, in the structure's order.", "Moments that are too large can reverse the polarisation's sign, as they do in iron.", "r²SCAN puts the magnetic metals Cr, Fe and Co too low in energy beside many of their compounds, so one that has been made can seem unstable, most of all where that element is among its competing phases.", "In our tests r²SCAN made most magnetic metals' net moments too large, a few by over half. A weak moment can be several times too large, and even a large one may not be real."], "caution": "Some of these results are doubtful; see the notes after them.", "structure": {"cell": {"a": 4.98, "c": 7.103}, "sites": [["Fe", "4c", 0, 0.5, 0], ["Co", "2a", 0, 0, 0], ["Co", "8f", 0.25, 0.25, 0.25], ["Ni", "2b", 0, 0, 0.5]], "relaxed_in": "r²SCAN", "starting_structure": "a calculated one from the Alexandria database"}, "values": {"magnetic_order": "ferromagnetic", "kind_of_order_is_decided_in_this_method": true, "net_moment_μB_per_formula_unit": 15.29, "magnetisation_T": 2.02, "site_moments_μB": {"Fe": 2.95, "Co1": 1.88, "Co2": 1.92, "Ni": 0.72}, "spin_polarisation_at_fermi_level_percent": -53, "list_of_orders": [{"order": "parallel spins", "energy_meV_per_magnetic_atom": 0}, {"order": "spins opposed in all of the Co1–Fe pairs at 2.49 Å, none of the Co2–Co2 pairs at 2.49 Å and none of the Co2–Fe pairs at 2.50 Å", "energy_meV_per_magnetic_atom": 107}, {"order": "spins opposed in half of the Co1–Fe pairs at 2.49 Å, half of the Co2–Co2 pairs at 2.49 Å and 1/4 of the Co2–Fe pairs at 2.50 Å", "energy_meV_per_magnetic_atom": 204}, {"order": "Co opposed to Fe (spins opposed in all of the Co1–Fe pairs at 2.49 Å, none of the Co2–Co2 pairs at 2.49 Å and all of the Co2–Fe pairs at 2.50 Å) (1.4 to 1.8 μB on Co)", "energy_meV_per_magnetic_atom": 325}]}, "ground_state": {"method": "r²SCAN", "program": "dft", "energy_above_hull_meV_per_atom": 87}, "notes_on_the_results": {"notes": ["By their coarse meshes of k-points, the list's energies can be several meV off.", "The polarisation is averaged over about 0.1 eV, and is negative since it favours the minority spin.", "This is the lowest state found from 16 collinear starts. The list's distances and energies, per Fe or Co or Ni atom, are from rougher runs with fewer k-points, on the structure relaxed from parallel spins. The list leaves out further states, from +206 up."]}}